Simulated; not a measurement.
{"formula": "HgZnS2", "space_group": "Pmn2_1", "property": "point defect", "of": {"defect": "La on Hg's site"}, "method": {"name": "HSE06 supercell at one k-point, with the atoms held where r²SCAN left them after a search in PBEsol, and corrected for its size", "program": "VASP 6.6.1, with our DFT code for the band gap and the permittivities, and pydefect 0.10.1 for the correction"}, "notes": ["Charges from +1 to −1 were calculated, in a supercell of 48 atoms whose images lie 9.6 Å apart. There, at one mean-value k-point, away from Γ, VASP relaxed eleven defect structures with PBEsol, and then, with r²SCAN, the best at each charge that the defect held. A relaxation stops, often at its first step in the second functional, once it is predicted to gain under 4 meV more in the first or 8 meV in the second, and that gain is counted. One that runs out of steps may have up to 50 meV left. The size correction (after Kumagai and Oba) uses a static permittivity of 12.1 to 14.9 by axis.", "Only the nearest neighbours are listed, so longer bonds may be left out.", "A shallow level's depth isn't the hybrid's own, since the model takes its mass and permittivity from the study in r²SCAN."], "caution": "Some of these results are doubtful; see the notes after them.", "values": {"host_band_gap_eV": 1.49, "stable_charges": [1, 0], "transition_levels": [{"charges": "+1/0", "above_valence_band_eV": 1.48, "below_conduction_band_eV": 0.01, "kind": "shallow donor"}]}, "structure": {"cell": {"a": 3.957, "b": 7.012, "c": 6.495}, "sites": [["Hg", "2a", 0, 0.1002, 0], ["Zn", "2a", 0, 0.4212, 0.4962], ["S", "2a", 0, 0.1066, 0.6062], ["S", "2a", 0, 0.4409, 0.1331]], "relaxed_in": "r²SCAN", "starting_structure": "a calculated one from the Alexandria database"}, "ground_state": {"method": "r²SCAN", "program": "our DFT code", "energy_above_hull_meV_per_atom": 39, "magnetic_order": "none"}, "notes_on_the_results": {"notes": ["VASP then ran HSE06 on two of the defect's structures and on the perfect cell, with the atoms held. Those are the states that were stable in r²SCAN or might become so, with any other spin that lay lowest in PBEsol but that neither of the two could hold, and the hybrid hasn't tested any other charge. The valence-band top is the perfect cell's highest level, moved by r²SCAN's step from its k-point to the true top, and the gap of 1.5 eV is HSE06's by our DFT code. These values leave out spin–orbit coupling, which hardly changes the ground state's gap.", "As the Fermi level rises through the gap, the defect's charge goes from +1 to 0. (+1/0) is shallow: no deeper state of its electron was found, and a hydrogen-like model with a calculated band mass of 0.14 free-electron masses binds it by roughly 0.01 eV. No negative state was found to be stable in the gap.", "Counting from the valence-band top, the study from r²SCAN's energies, in the same gap, has (+1/0) shallow, about 0.01 eV from the conduction-band bottom by a hydrogen-like model.", "At a charge of +1, it has 5 S at 2.70 to 3.08 Å, where Hg had 4 S at 2.55 Å, and lies 0.6 Å off the site.", "In HSE06 some of the charge is in a band at a charge of 0, so that state is left out.", "Where La has a partly filled d or f shell, its levels are less sure, since its structures and spins come from semilocal functionals, and a hybrid too can misplace such a shell. At a charge of −1 the extra electrons spread widely from each of the search's usual starting structures that settled in PBEsol, whose conduction band lies too low. So four distorted starting structures were relaxed again at a k-point where that band lies 0.77 eV higher. The lowest structure that kept those electrons localised was relaxed in r²SCAN at the usual k-point, and kept them there too.", "These further numbers aren't settled. A state at a charge of 0 isn't counted, since some of the charge is in a band. If it is counted, then by HSE06's own states, at +1 and 0, (+1/0) lies 0.70 eV inside the conduction band. The energy of so spread an electron depends on the cell. At its one k-point, the perfect crystal's lowest empty level lies 0.96 eV above the conduction-band bottom, and the electron gains up to 0.12 eV by exchange with itself.", "The remaining notes are on the crystal's structure and ground state.", "Another structure of this formula, one built by analogy in space group P-4m2, lies 5 meV per atom below the crystal.", "Without spin–orbit coupling, a narrow gap in r²SCAN of a compound of Sb, Te, Hg or Tl can be too wide as well as too narrow."], "on_the_method": {"known_error": "Twenty donors' levels were 0.13 eV from measured ones on average, but the eight deeper than 0.1 eV were 0.3 off and the worst 1.2."}}, "run_times": {"this_property": ["Our DFT code, r²SCAN single point (8 atoms, 54 k-points): 9 s on 4 vCPUs (Intel Xeon).", "Our DFT code, HSE06 single point (8 atoms, 108 k-points): 96 s on 16 vCPUs (Intel Xeon).", "Our DFT code, r²SCAN single point with band energies (8 atoms, 108 k-points, bands at 4 k-points): 12 s on 4 vCPUs (Intel Xeon).", "Our DFT code, r²SCAN DFPT Γ-point phonons, permittivity and Born charges with their ground state (8 atoms, 128 k-points, further k-points of its own for the field's response): 47 s on 16 vCPUs (Intel Xeon).", "pydefect, finite-size charge corrections, 12 runs: 2 s each on 4 vCPUs, summing to 24 s.", "Its runs, timed or not, include those on the perfect crystal, and the semilocal search for the defect's structures."]}}